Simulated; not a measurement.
{"material": "amorphous Ge₃₅S₆₅", "family": "selector and phase-change alloys", "design": {"base": "Ge", "second": "S", "second_percent": 65, "third": null, "third_percent": 0, "fourth": null, "fourth_percent": 0}, "nominal_atomic_percent": {"Ge": 35.0, "S": 65.0}, "method": "One cell of this glass, which learned potentials quenched from the melt and DFT then relaxed. One cell's values scatter about the glass's. The melts were cooled under a load, which was chosen to bring six trial glasses near their measured densities. So fast a quench leaves more disorder than a real glass has, and the composition may really crystallise or unmix. VASP then calculated the cells in r²SCAN+rVV10 at one k-point, without spin. A cell counts as relaxed if no force is over 0.15 eV/Å. A learned potential proposes how the ions follow a strain or a field, and directions in which it slides are pinned. That can leave one cell's modulus a fifth too high. The moduli are Voigt's averages, an upper bound. Neighbours are counted within 0.4 Å of the sum of their covalent radii but not across four-membered rings, and their means are over the atoms. The mean bond length averages each kind of bond's median. The formation energy is from the elements' crystals and molecules, whose runs had their own cutoff and k-meshes, with no correction. The electrons' responses are plain r²SCAN's. The spectrum is of independent electrons on a finer mesh, with the empty bands raised by HSE06's shift. Tauc's line is fitted where α is 100,000 to 400,000 per cm. The index is at 1550 nm, from that spectrum alone. The index leaves out the defects' absorption, below the Tauc gap or under 0.25 eV in r²SCAN. A nearly gapless cell's index can be a fifth from the others'.", "check_against_measurements": {"summary": "Against measurements on chalcogenide films and glasses, this method's mean error, and its root-mean-square error in a change, were: density 3% low and 4% (32 cases, and 1 with no value); Young's modulus 14% low and 20% (32 cases); index 7% high and 11% (18 cases); dielectric constant κ 4% high and 24% (8 cases, and 2 with no value); Tauc gap 22% low and 29% (27 cases). Over amorphous materials of all sorts, they were 1% high and 2% for 50 bond lengths, and 1% high and 13% for 53 coordination numbers. Between like materials the Tauc gap did no better than predicting no change. There were too few cases to judge dielectric constant κ. No formation energy or thermal conductivity was compared.", "properties": {"density": {"bar": "met", "least_change_taken_as_resolved": "10%"}, "Young's modulus": {"bar": "missed, with an error in a change of 20%, against a bar of 13% and 44% for predicting no change", "least_change_taken_as_resolved": "22%"}, "refractive index": {"bar": "missed, with an error in a change of 11%, against a bar of 3.5% and 22% for predicting no change", "least_change_taken_as_resolved": "13%"}, "mean bond length": {"bar": "missed, with an error in a change of 2.7% among films, against a bar of 2% and 22% for predicting no change", "least_change_taken_as_resolved": "4%"}, "mean coordination number": {"bar": "missed, with an error in a change of 13% (15% among films), against a bar of 10% and 69% for predicting no change", "least_change_taken_as_resolved": "17%"}}, "failed": {"Tauc gap, between like materials": "an error in a change of 29%, against a bar of 9% and 24% for predicting no change"}}, "atoms_in_the_cell": {"Ge": 35, "S": 65}, "density_g_per_cm3": 2.766, "youngs_modulus_gpa": 19.25, "mean_coordination": 2.68, "mean_bond_length_angstrom": 2.237, "formation_energy_ev_per_atom": -0.264, "bulk_modulus_gpa": 14.221, "shear_modulus_gpa": 7.553, "failures": [], "structure_from_the_learned_potential": {"cubic_cell_side_angstrom": 13.995, "positions_angstrom": {"Ge": [[13.257, 7.562, 11.635], [5.144, 12.374, 0.536], [3.289, 4.048, 8.209], [13.588, 9.095, 2.487], [1.85, 9.136, 13.284], [5.355, 8.877, 0.555], [4.654, 3.516, 4.563], [10.524, 9.663, 11.729], [1.511, 4.919, 5.29], [7.354, 0.173, 12.409], [7.653, 7.36, 12.376], [1.879, 9.904, 5.264], [11.807, 5.674, 9.123], [12.218, 4.284, 11.13], [1.687, 7.152, 3.766], [2.432, 0.236, 13.097], [1.157, 1.618, 4.887], [13.976, 1.99, 9.05], [9.053, 9.279, 6.188], [6.658, 7.863, 6.66], [13.201, 0.172, 0.738], [5.684, 5.374, 0.273], [11.268, 11.53, 2.655], [10.681, 1.452, 12.835], [9.096, 12.687, 5.102], [12.335, 3.582, 6.447], [0.483, 12.278, 3.355], [2.116, 13.217, 9.745], [9.909, 12.506, 11.154], [6.578, 1.036, 5.669], [3.036, 10.74, 8.523], [9.145, 2.135, 5.6], [4.883, 5.567, 10.808], [9.333, 5.943, 6.63], [5.125, 1.868, 0.37]], "S": [[7.193, 5.747, 6.083], [4.44, 1.423, 5.625], [11.392, 9.304, 2.31], [0.86, 10.769, 1.798], [10.305, 4.112, 5.371], [0.7, 0.329, 2.462], [10.497, 7.599, 5.684], [9.422, 11.193, 12.894], [12.056, 2.069, 0.535], [6.176, 4.219, 9.569], [1.969, 11.112, 10.46], [0.289, 13.855, 12.81], [10.537, 0.418, 5.431], [13.982, 8.665, 4.73], [6.005, 1.943, 12.318], [7.788, 2.013, 7.327], [3.443, 12.852, 7.98], [3.176, 0.659, 11.033], [8.18, 8.607, 8.117], [1.545, 9.511, 7.415], [7.199, 9.218, 4.947], [7.467, 8.954, 13.882], [5.786, 0.179, 1.689], [4.052, 5.045, 12.795], [5.091, 6.973, 1.753], [5.009, 9.734, 8.649], [3.316, 8.758, 4.057], [11.926, 2.189, 8.117], [1.577, 2.675, 7.55], [4.102, 8.982, 12.764], [4.658, 7.953, 7.621], [7.719, 5.382, 13.388], [2.981, 12.333, 0.087], [12.444, 7.762, 9.546], [13.216, 2.947, 4.548], [12.554, 12.016, 4.409], [0.126, 3.062, 10.975], [2.004, 12.114, 4.955], [9.613, 7.645, 11.37], [10.681, 10.886, 9.838], [6.22, 12.255, 12.614], [12.623, 5.728, 12.766], [9.632, 5.312, 8.714], [13.059, 5.493, 7.255], [1.465, 7.67, 11.586], [5.372, 10.651, 1.949], [0.602, 7.3, 1.691], [8.205, 13.755, 10.397], [3.765, 5.121, 6.305], [6.935, 12.832, 5.646], [4.887, 2.722, 9.001], [10.132, 11.19, 6.42], [2.905, 2.054, 0.267], [7.674, 2.036, 3.962], [5.779, 3.592, 1.614], [10.264, 3.296, 11.639], [11.591, 13.932, 11.483], [6.201, 7.36, 10.659], [8.911, 0.672, 13.95], [9.121, 11.997, 2.981], [2.352, 3.33, 3.747], [12.52, 9.365, 12.711], [0.065, 13.772, 9.06], [2.881, 5.596, 9.73], [11.873, 12.398, 0.702]]}}, "structure_relaxed_by_dft": {"cubic_cell_side_angstrom": 14.056, "positions_angstrom": {"Ge": [[13.106, 7.529, 11.801], [5.067, 12.433, 0.536], [3.645, 4.255, 7.953], [13.686, 9.129, 2.354], [1.582, 9.152, 13.285], [5.171, 8.929, 0.605], [4.9, 3.58, 4.47], [10.448, 9.703, 11.811], [1.751, 4.98, 5.334], [7.277, 0.131, 12.47], [7.485, 7.536, 12.399], [1.953, 9.85, 5.141], [11.817, 5.573, 9.316], [12.07, 4.201, 11.397], [1.965, 7.089, 3.395], [2.318, 0.222, 13.116], [1.542, 1.826, 5.233], [0.212, 1.869, 9.396], [9.278, 9.332, 6.281], [6.862, 7.897, 6.633], [13.169, 0.118, 0.806], [5.519, 5.415, 0.184], [11.334, 11.485, 2.696], [10.574, 1.438, 12.968], [9.276, 12.753, 5.183], [12.591, 3.559, 6.706], [0.476, 12.32, 3.312], [1.902, 13.074, 9.82], [9.853, 12.56, 11.264], [6.792, 1.108, 5.701], [3.086, 10.797, 8.393], [9.393, 2.173, 5.619], [4.912, 5.658, 10.774], [9.551, 5.921, 6.66], [5.028, 1.864, 0.305]], "S": [[7.399, 5.772, 6.08], [4.657, 1.509, 5.648], [11.462, 9.263, 2.321], [0.812, 10.87, 1.676], [10.599, 4.124, 5.442], [0.539, 0.354, 2.535], [10.761, 7.646, 5.875], [9.346, 11.228, 12.993], [11.915, 1.959, 0.668], [6.324, 4.279, 9.689], [2.187, 10.933, 10.44], [0.174, 13.798, 12.931], [10.753, 0.412, 5.398], [0.156, 8.545, 4.521], [5.911, 1.889, 12.313], [8.024, 2.079, 7.348], [3.198, 12.968, 7.958], [3.037, 0.526, 11.031], [8.303, 8.66, 8.169], [1.633, 9.484, 7.31], [7.495, 9.248, 4.936], [7.278, 9.076, 13.967], [5.715, 0.205, 1.661], [3.956, 5.06, 12.704], [4.94, 6.962, 1.751], [5.174, 10.032, 8.214], [3.494, 8.748, 4.04], [12.096, 2.124, 8.242], [1.737, 3.337, 7.217], [3.897, 8.929, 12.906], [4.81, 8.114, 7.446], [7.553, 5.521, 13.36], [2.909, 12.4, 0.074], [12.303, 7.721, 9.72], [13.642, 3.181, 4.79], [12.659, 11.922, 4.436], [13.668, 2.753, 11.565], [2.051, 12.085, 4.846], [9.468, 7.726, 11.411], [10.648, 10.945, 9.942], [6.168, 12.265, 12.686], [12.281, 5.806, 12.952], [9.662, 5.254, 8.751], [13.133, 5.548, 7.492], [1.248, 7.476, 11.746], [5.217, 10.726, 1.992], [0.666, 7.51, 1.284], [8.134, 13.771, 10.454], [4.203, 5.365, 6.106], [7.119, 12.95, 5.731], [5.064, 2.845, 8.94], [10.295, 11.286, 6.557], [2.81, 2.058, 0.212], [7.905, 2.056, 3.972], [5.721, 3.614, 1.509], [10.031, 3.308, 11.874], [11.508, 14.004, 11.598], [6.049, 7.578, 10.675], [8.804, 0.568, 14.051], [9.187, 11.926, 3.111], [2.59, 3.402, 3.749], [12.441, 9.418, 12.8], [13.874, 13.554, 9.44], [3.05, 5.724, 9.524], [11.842, 12.384, 0.731]]}}, "run_times": ["melt and quench on a learned NEP in LAMMPS, and an anneal on PET-MAD-S 1.6, 6 runs (100 atoms): 862 to 2,202 s each on 4 vCPUs (AMD EPYC, Intel Xeon).", "r²SCAN+rVV10 relaxation in VASP, 6 runs (100 atoms): 244 to 1,373 s each on 16 vCPUs (AMD EPYC, Intel Xeon).", "r²SCAN response to a field in VASP, 4 runs (100 atoms): 1,299 to 2,143 s each on 16 vCPUs (AMD EPYC, Intel Xeon).", "r²SCAN+rVV10 force constants in VASP, 4 runs (100 atoms): 427 to 1,240 s each on 16 vCPUs (AMD EPYC, Intel Xeon).", "r²SCAN+rVV10 elastic constants in VASP, 6 runs (100 atoms): 688 to 1,077 s each on 16 vCPUs (AMD EPYC, Intel Xeon).", "HSE06 levels in VASP, 4 runs (100 atoms): 141 to 526 s each on 16 vCPUs (AMD EPYC, Intel Xeon).", "r²SCAN optical spectrum in VASP, 4 runs (100 atoms): 365 to 1,320 s each on 16 vCPUs (AMD EPYC, Intel Xeon)."]}